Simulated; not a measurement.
{"material": "amorphous SiO₂/largely crystalline HfO₂ with an oxide layer of 50% Be and 50% Cs", "family": "dipole layers between amorphous silica and largely crystalline hafnia", "design": {"dopant": "Cs", "codopant": "Be", "share": 50}, "added_cations_1e14_per_cm2": {"Be": 3.63, "Cs": 3.63}, "method": "Learned potentials made this structure. NEP89 quenched the two films, and PET-MAD relaxed them, and then, with every mass set to 25 u, melted the middle of the stack at 5000 K, held it at 3200 K for 4.5 ps, cooled it to 1400 K in 9 ps and then to 100 K, and relaxed it. r²SCAN at 500 eV (PAW, Γ point, dipole correction) then relaxed it for up to 12 steps, towards 0.12 eV/Å. Atoms tagged 0 stayed where the potentials put them, and those tagged 2 moved as one body. The undoped stacks' and crystalline oxides' values were calculated beforehand in the DFT code, with the same PAW files. A threshold shift is the vacuum step of a blank, which is the same stack with a layer of HfO₂, less this stack's.", "check_against_measurements": "This method missed its check: for six elements, differences between mean shifts were 0.32 V off, where 0.25 was allowed and predicting no change gives 0.44. That supports a large change's direction, and not its size. The other quantities are unchecked. No measured shift was compared for Be. No measured shift was compared for Cs.", "limits": "There is no silicon channel, gate metal or fixed charge, and the layer was put at the interface by hand. The potentials have no explicit long-range electrostatics. PET-MAD's energies favour large dipoles more than r²SCAN's do, so it probably exaggerates differences between layers. The slab's free faces can set its gap. The melt's height is fixed by an assumed volume for each oxide, which the added thickness mostly repeats.", "note": "This is one small glass. Its step scatters from glass to glass by 0.6 to 1.2 V, depending on the layer, so only the mean of many is a prediction. A state's shares are as the DFT code divides it among the atoms, and another division would give other shares.", "zero_of_the_shifts": "The blank only adds HfO₂ to HfO₂, which should shift nothing, yet its vacuum step lies 0.26 ± 0.05 V from that of the stack with no layer, for an unknown cause. So the zero of these shifts is unsure by about that much, and those from the blank were mostly more negative than the measured ones.", "threshold_shift_of_all_cells_V": {"mean": -1.373, "standard_error": 0.101, "cells": 124, "mean_from_the_stack_with_no_layer": -1.105}, "r2SCAN": {"vacuum_step_hafnia_less_silica_eV": 0.361, "slab_gap_eV": 3.877, "highest_filled_state_shares": {"O": 0.96, "Si": 0.0, "Hf": 0.04, "Be": 0.0, "Cs": 0.0}, "lowest_empty_state_shares": {"O": 0.68, "Si": 0.2, "Hf": 0.03, "Be": 0.04, "Cs": 0.05}, "threshold_shift_V": -2.057, "largest_force_left_eV_per_angstrom": 0.114, "dopants": {"Be": {"effective_coordination_number": 2.78, "oxygen_bond_angstrom": 1.535, "share_of_its_oxygens_on_Si": 0.58, "share_of_its_oxygens_on_Hf": 0.42}, "Cs": {"effective_coordination_number": 6.72, "oxygen_bond_angstrom": 3.122, "share_of_its_oxygens_on_Si": 0.68, "share_of_its_oxygens_on_Hf": 0.44}}, "Si_O_Si_bridges": 43, "oxygens_on_one_Si": 10, "O_O_bonds": 0}, "structure_from_the_learned_potentials": {"cell_angstrom": [10.5, 10.5, 29.0], "elements": "O O O O O Si Si O O O O O O O Si O O Si O O O Si Si Si Si O O Si O O O Si O Si O O O O O O O Si O O O Si O Si O O Si Si O O Si O Si O O Si Si O O O Si O Si O O Si O Si O O O O Hf Hf O Hf Hf O O O O O O O O Hf O O Hf Hf O Hf O Hf Hf O O O Hf O Hf Hf O Hf O Hf O O O O Hf O Hf Hf O Hf O Hf O Hf O O O O O O O O O O O O O O O Hf Hf Hf O O O Be Cs Be O O Be O Cs O Cs O Cs Be", "tags": "00010000110000011110000101110100111110010010011010111110110100111001111021121221221111122221212221111121122211212212122211121112221211222121211211111111111111", "positions_angstrom": [[8.595, 2.858, 5.357], [7.49, 2.323, 7.667], [4.572, 2.184, 7.951], [7.982, 5.722, 10.823], [8.938, 7.068, 8.608], [7.246, 3.088, 6.258], [4.482, 1.883, 6.362], [7.182, 4.684, 6.54], [7.801, 0.642, 12.159], [3.649, 0.538, 9.874], [0.291, 10.341, 8.021], [3.583, 8.041, 5.905], [9.866, 8.601, 6.315], [5.073, 6.066, 6.469], [10.054, 2.414, 5.959], [8.395, 3.068, 11.748], [3.843, 6.849, 13.835], [4.76, 1.665, 9.512], [4.71, 2.946, 10.455], [5.875, 2.416, 5.678], [7.478, 7.368, 6.507], [3.532, 6.531, 6.509], [8.811, 2.454, 8.589], [5.778, 8.395, 11.215], [6.568, 6.095, 7.044], [8.911, 3.831, 9.396], [2.142, 9.86, 15.076], [3.967, 4.033, 11.358], [2.935, 6.519, 8.03], [3.157, 4.773, 10.189], [10.207, 0.818, 5.621], [3.209, 9.513, 6.492], [4.986, 5.098, 11.969], [0.636, 8.998, 11.364], [3.31, 3.272, 12.645], [2.987, 0.716, 13.056], [8.979, 1.2, 9.629], [2.65, 5.409, 5.695], [6.499, 6.269, 8.664], [6.136, 1.027, 10.184], [4.184, 0.282, 6.117], [2.167, 3.931, 6.236], [1.054, 5.93, 9.717], [8.343, 9.506, 8.134], [10.048, 2.59, 7.569], [7.682, 6.789, 9.648], [1.963, 5.906, 12.401], [9.527, 10.202, 9.031], [10.233, 4.832, 11.651], [0.786, 3.398, 5.533], [5.112, 6.16, 13.169], [3.875, 1.953, 13.494], [9.934, 9.577, 10.419], [4.503, 8.435, 10.212], [0.797, 6.029, 11.332], [2.064, 4.099, 7.871], [3.327, 9.451, 9.687], [3.82, 2.237, 15.108], [1.741, 9.798, 5.897], [8.864, 4.355, 10.936], [8.673, 8.107, 7.339], [3.147, 9.31, 8.095], [1.988, 9.03, 10.466], [5.436, 1.672, 12.926], [5.636, 5.0, 15.84], [3.262, 2.797, 5.832], [2.335, 5.307, 8.941], [7.135, 8.151, 10.35], [5.652, 9.759, 12.06], [6.232, 0.746, 11.829], [4.017, 5.169, 16.185], [0.245, 10.005, 6.431], [3.993, 2.697, 23.576], [0.33, 9.554, 19.957], [0.461, 0.466, 17.847], [1.552, 2.696, 23.637], [6.996, 1.052, 19.348], [2.701, 4.446, 23.211], [9.201, 7.945, 21.623], [9.676, 9.438, 18.139], [0.112, 6.195, 22.113], [9.242, 9.701, 23.573], [7.996, 4.468, 18.281], [2.447, 3.548, 17.729], [8.035, 9.796, 19.321], [6.104, 2.698, 20.08], [2.992, 8.247, 17.561], [9.241, 2.7, 23.575], [6.8, 2.698, 23.63], [2.7, 0.945, 23.21], [6.481, 0.948, 21.812], [9.924, 9.172, 16.157], [7.947, 4.447, 23.204], [6.471, 4.602, 19.55], [1.551, 9.694, 23.636], [0.114, 2.697, 22.107], [9.204, 0.954, 21.619], [1.521, 4.356, 19.22], [4.299, 9.868, 18.448], [8.503, 1.938, 18.454], [10.344, 4.332, 18.107], [0.085, 7.474, 11.572], [2.7, 7.944, 23.213], [6.054, 5.497, 14.325], [1.323, 8.478, 16.092], [5.362, 6.198, 22.103], [6.477, 4.448, 21.813], [7.948, 7.947, 23.205], [5.403, 6.388, 19.842], [1.564, 0.794, 19.382], [3.953, 0.948, 21.625], [0.429, 7.735, 18.049], [6.801, 6.198, 23.628], [3.994, 9.7, 23.582], [6.884, 8.036, 19.486], [3.952, 7.952, 21.626], [1.767, 7.856, 19.554], [7.95, 0.948, 23.202], [1.229, 0.947, 21.821], [0.116, 9.695, 22.106], [0.333, 6.164, 20.012], [9.256, 6.084, 18.705], [5.693, 0.905, 17.81], [5.363, 2.697, 22.104], [4.85, 4.299, 18.448], [0.911, 2.617, 20.012], [3.214, 1.103, 18.155], [1.227, 4.448, 21.825], [1.553, 6.195, 23.643], [3.996, 6.198, 23.579], [2.81, 9.612, 19.772], [6.801, 9.698, 23.631], [2.722, 6.102, 19.135], [5.602, 9.782, 19.999], [9.198, 4.453, 21.62], [3.949, 4.452, 21.623], [9.242, 6.197, 23.584], [8.335, 7.712, 18.028], [1.229, 7.942, 21.824], [4.211, 2.768, 17.111], [5.362, 9.698, 22.107], [4.399, 6.377, 17.897], [5.489, 8.227, 18.005], [6.478, 7.949, 21.814], [5.949, 7.353, 12.444], [8.498, 1.642, 11.31], [8.724, 7.535, 13.969], [2.337, 6.669, 13.685], [5.976, 3.453, 16.126], [1.353, 7.014, 14.828], [9.052, 3.341, 18.294], [6.219, 6.072, 16.899], [4.972, 9.344, 14.927], [0.769, 9.741, 12.75], [1.257, 3.975, 14.979], [7.83, 6.25, 20.052], [8.013, 1.606, 15.223], [1.922, 10.303, 13.63]]}, "structure_after_r2SCAN": {"cell_angstrom": [10.5, 10.5, 29.0], "elements": "O O O O O Si Si O O O O O O O Si O O Si O O O Si Si Si Si O O Si O O O Si O Si O O O O O O O Si O O O Si O Si O O Si Si O O Si O Si O O Si Si O O O Si O Si O O Si O Si O O O O Hf Hf O Hf Hf O O O O O O O O Hf O O Hf Hf O Hf O Hf Hf O O O Hf O Hf Hf O Hf O Hf O O O O Hf O Hf Hf O Hf O Hf O Hf O O O O O O O O O O O O O O O Hf Hf Hf O O O Be Cs Be O O Be O Cs O Cs O Cs Be", "tags": "00010000110000011110000101110100111110010010011010111110110100111001111021121221221111122221212221111121122211212212122211121112221211222121211211111111111111", "positions_angstrom": [[8.595, 2.858, 5.357], [7.49, 2.323, 7.667], [4.572, 2.184, 7.951], [7.951, 5.71, 10.806], [8.938, 7.068, 8.608], [7.246, 3.088, 6.258], [4.482, 1.883, 6.362], [7.182, 4.684, 6.54], [7.764, 0.611, 12.09], [3.603, 0.554, 9.862], [0.291, 10.341, 8.021], [3.583, 8.041, 5.905], [9.866, 8.601, 6.315], [5.073, 6.066, 6.469], [10.054, 2.414, 5.959], [8.319, 3.048, 11.72], [3.762, 6.964, 13.654], [4.746, 1.65, 9.494], [4.766, 2.97, 10.376], [5.875, 2.416, 5.678], [7.478, 7.368, 6.507], [3.532, 6.531, 6.509], [8.811, 2.454, 8.589], [5.755, 8.333, 11.145], [6.568, 6.095, 7.044], [8.898, 3.833, 9.385], [2.235, 9.743, 14.974], [3.916, 3.96, 11.314], [2.935, 6.519, 8.03], [3.265, 4.861, 10.148], [10.207, 0.818, 5.621], [3.209, 9.513, 6.492], [4.882, 4.86, 12.203], [0.613, 8.932, 11.331], [3.091, 3.021, 12.353], [3.012, 0.43, 12.783], [8.978, 1.201, 9.623], [2.65, 5.409, 5.695], [6.499, 6.269, 8.664], [6.107, 0.95, 10.113], [4.184, 0.282, 6.117], [2.167, 3.931, 6.236], [1.012, 5.81, 9.698], [8.343, 9.506, 8.134], [10.048, 2.59, 7.569], [7.684, 6.788, 9.639], [1.936, 5.795, 12.348], [9.527, 10.202, 9.031], [10.173, 4.789, 11.651], [0.786, 3.398, 5.533], [5.023, 6.142, 13.163], [3.729, 1.764, 13.251], [9.922, 9.568, 10.413], [4.492, 8.442, 10.144], [0.763, 5.956, 11.308], [2.064, 4.099, 7.871], [3.3, 9.46, 9.685], [3.536, 2.048, 14.83], [1.741, 9.798, 5.897], [8.809, 4.334, 10.925], [8.673, 8.107, 7.339], [3.147, 9.31, 8.095], [1.965, 8.987, 10.432], [5.344, 1.606, 12.78], [5.441, 4.887, 15.754], [3.262, 2.797, 5.832], [2.335, 5.307, 8.941], [7.143, 8.16, 10.307], [5.683, 9.666, 12.029], [6.198, 0.665, 11.754], [3.86, 5.333, 15.842], [0.245, 10.005, 6.431], [3.6, 2.431, 23.113], [-0.098, 9.322, 19.532], [0.49, -0.124, 17.354], [1.159, 2.43, 23.173], [6.673, 0.762, 18.937], [2.308, 4.18, 22.748], [8.808, 7.679, 21.159], [9.275, 9.236, 17.7], [-0.28, 5.929, 21.649], [8.849, 9.435, 23.109], [7.753, 3.942, 18.073], [2.084, 3.282, 17.175], [7.642, 9.477, 18.925], [5.78, 2.423, 19.584], [2.618, 8.003, 17.334], [8.848, 2.434, 23.112], [6.407, 2.432, 23.166], [2.307, 0.679, 22.747], [6.088, 0.682, 21.348], [9.55, 9.084, 15.709], [7.554, 4.181, 22.74], [6.068, 4.355, 19.048], [1.158, 9.428, 23.172], [-0.279, 2.431, 21.643], [8.811, 0.688, 21.155], [1.16, 4.064, 18.69], [3.905, 9.624, 18.095], [8.34, 1.411, 17.977], [10.023, 4.039, 17.54], [0.06, 7.406, 11.473], [2.307, 7.678, 22.749], [6.004, 5.647, 14.389], [1.027, 8.514, 15.84], [4.97, 5.932, 21.639], [6.084, 4.182, 21.349], [7.555, 7.681, 22.741], [5.002, 6.158, 19.469], [1.228, 0.5, 19.043], [3.56, 0.682, 21.161], [0.057, 7.548, 17.593], [6.408, 5.932, 23.164], [3.601, 9.434, 23.118], [6.531, 7.735, 19.008], [3.559, 7.686, 21.162], [1.329, 7.62, 19.141], [7.557, 0.682, 22.738], [0.836, 0.681, 21.357], [-0.277, 9.429, 21.642], [-0.099, 5.881, 19.518], [8.858, 5.74, 18.229], [5.361, 0.642, 17.387], [4.97, 2.431, 21.64], [4.317, 4.0, 18.119], [0.475, 2.355, 19.499], [2.934, 0.938, 17.989], [0.834, 4.182, 21.362], [1.16, 5.929, 23.18], [3.603, 5.932, 23.116], [2.431, 9.358, 19.445], [6.408, 9.432, 23.167], [2.286, 5.836, 18.762], [5.244, 9.524, 19.551], [8.805, 4.188, 21.156], [3.556, 4.186, 21.159], [8.849, 5.931, 23.12], [8.031, 7.454, 17.572], [0.836, 7.676, 21.36], [3.895, 2.45, 16.85], [4.969, 9.432, 21.643], [3.946, 6.221, 17.64], [5.124, 7.998, 17.538], [6.086, 7.683, 21.35], [5.889, 7.174, 12.247], [8.451, 1.625, 11.27], [8.613, 7.287, 13.766], [2.268, 6.638, 13.616], [5.615, 3.3, 15.82], [1.184, 6.982, 14.642], [8.838, 2.887, 17.937], [6.031, 5.59, 17.102], [5.09, 9.303, 14.828], [0.738, 9.615, 12.742], [0.96, 3.813, 14.601], [7.446, 5.965, 19.562], [7.868, 1.753, 14.922], [1.981, 10.115, 13.526]]}, "run_times": ["melt and quench of 2 cells with the learned potential PET-MAD, 64 runs (158 atoms): 2,095 to 4,221 s each on 4 vCPUs (AMD EPYC, Intel Xeon).", "r²SCAN relaxation, 125 runs (158 atoms): 93 to 1,151 s each on 16 vCPUs (AMD EPYC, Intel Xeon).", "HSE06 single point, 4 runs (158 atoms): 336 to 896 s each on 16 vCPUs (AMD EPYC, Intel Xeon)."]}